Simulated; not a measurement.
{"material": "amorphous Al₀.₈Zr₀.₂O₁.₆ on Si", "family": "amorphous insulators on silicon, germanium and other cubic channels", "design": {"channel": "Si", "host": "Al", "guest": "Zr", "share": 0.2, "nitrogen": 0}, "what": "one periodic stack of amorphous Al₀.₈Zr₀.₂O₁.₆ and Si(001), with two interfaces", "formula": "Al40Zr10O96Si88", "method": "A stack is periodic, with two abrupt interfaces on Si(001), and has no native oxide, interlayer, hydrogen or fixed charge. The insulator has just enough extra anions to take the electrons of the faces' cut bonds. The insulator was melted and quenched between the faces by the learned potential PET-MAD, with every mass set to 25 u, under restraints that keep the channel whole, its back bonds free of anions, the anions apart and the film unpolarised. Then r²SCAN relaxed it for up to about eight steps at one k-point, with the channel's inner planes held, and lined up the two sides by the potentials at their atoms. The insulator's edges are medians over 6 cells of the glass alone, which PET-MAD quenched and r²SCAN relaxed. They are from PBE0 with 1/ε∞ of exact exchange, in one snapshot of PET-MAD's zero-point and 300 K vibrations. The channel's edges are HSE06's at r²SCAN's lattice, with the valence edge raised as spin–orbit coupling raises r²SCAN's. The code is our DFT code, but for the channel's lattice and spin–orbit shift and the glass's ε∞, which are VASP's.", "check_against_measurements": {"summary": "This method failed its check, against internal photoemission from one group on 12 channels and photoemission from seven groups on silicon. Between channels, a change in the insulator's conduction edge over the channel's valence edge was 0.68 eV off (root mean square), where 0.5 was allowed and predicting no change gives 0.70. A change of insulator was 0.69 eV off for electrons, against 0.64, and 0.87 for holes, against 0.92. Without silica, both were about twice as far off as predicting no change. Against internal photoemission, the conduction edges of insulators other than silica lay 0.5 eV too low on silicon, on average, and 0.5 eV too high on germanium. Barriers for holes were 0.7 eV too high on average, and Al₂O₃'s and HfO₂'s on silicon 0.9 to 2.3 eV too high. Nine of the alloy channels weren't compared, SiGe among them. The channel's gap, which the barrier for electrons subtracts, is unchecked, as are the density, the permittivity and the bonds.", "properties": {}}, "caveats": ["The potential feels no long-range field, and it sets where the ions near the interface end up, and so the interface's dipole. Melting eight pairs again in r²SCAN moved their mean barriers by up to 0.7 eV, and the standard errors leave that out.", "A stack has a gap if r²SCAN gives it over 0.3 eV at its one k-point. The others are averaged in, and the mean is unsound if they are the majority.", "By our own rule, a cell is partly crystallised if its cations' strongest Bragg peak is over half a perfect crystal's. Glassy ones have 0.15 to 0.4 of it, and some lie between.", "The hybrid's gaps of these glasses can miss those of real films by about 2 eV either way. Silica's is 9.9 eV against a measured 8.9 (Afanas'ev and Stesmans, 2000)."], "why_null": "On silicon, melts by this potential put the conduction edges of Al₂O₃, AlN and ZrO₂ 0.9 to 1.7 eV below those from internal photoemission, so such melts' barriers are left null where the cations are mostly Al or mostly Zr.", "against_photoemission": "This very pair wasn't compared. In the check's Al₂O₃ on Si, the insulator's conduction edge over the channel's valence edge is 1.37 eV below the median of 4 series of measurements (whose values span 0.6 eV), and the barrier for holes is 1.87 eV above the median of 6 series of measurements (whose values span 1.0 eV). This design may miss by another amount.", "this_stack": {"electron_barrier_ev": null, "hole_barrier_ev": null, "r2scan_gap_at_one_k_point_ev": 1.082}, "mean_of_all_stacks": {"electron_barrier_ev": null, "hole_barrier_ev": null, "percent_with_a_gap": 100.0}, "partly_crystallised": false, "strongest_bragg_peak_of_the_cations": 0.24, "mean_atom_of_the_channel_faces": {"bonds_to_insulator_anions": 2.0, "bonds_to_insulator_cations": 0.0, "bonds_along_the_face": 0.0, "share_with_under_four_bonds": 0.0}, "largest_force_left_ev_angstrom": 0.131, "quench_ps": 13.8, "structure_from_learned_potential": {"lattice_angstrom": [[10.88, 0.0, 0.0], [0.0, 10.88, 0.0], [0.0, 0.0, 31.389]], "sites_fractional": [["Si", 0.9877, 0.9818, 0.4339], ["Si", 0.2736, 0.2789, 0.4393], ["Si", 0.0282, 0.5256, 0.4294], ["Si", 0.2387, 0.7289, 0.4399], ["Si", 0.5208, 0.025, 0.4331], ["Si", 0.7269, 0.2285, 0.4289], ["Si", 0.4913, 0.4764, 0.4352], ["Si", 0.7849, 0.7723, 0.4311], ["Si", 0.135, 0.3769, 0.3906], ["Si", 0.3735, 0.1315, 0.3926], ["Si", 0.1347, 0.8744, 0.3936], ["Si", 0.3808, 0.6243, 0.3943], ["Si", 0.6214, 0.372, 0.3875], ["Si", 0.8798, 0.1236, 0.3903], ["Si", 0.6273, 0.875, 0.3924], ["Si", 0.8815, 0.6272, 0.3875], ["Si", 0.0039, 0.2524, 0.3479], ["Si", 0.2519, 0.0027, 0.3487], ["Si", 0.0071, 0.7557, 0.3466], ["Si", 0.2556, 0.5043, 0.3473], ["Si", 0.4961, 0.2485, 0.3456], ["Si", 0.7515, 0.9995, 0.3471], ["Si", 0.5014, 0.7497, 0.3489], ["Si", 0.7501, 0.5007, 0.3469], ["Si", 0.125, 0.125, 0.3033], ["Si", 0.375, 0.375, 0.3033], ["Si", 0.125, 0.625, 0.3033], ["Si", 0.375, 0.875, 0.3033], ["Si", 0.625, 0.125, 0.3033], ["Si", 0.875, 0.375, 0.3033], ["Si", 0.625, 0.625, 0.3033], ["Si", 0.875, 0.875, 0.3033], ["Si", 0.0, 0.0, 0.26], ["Si", 0.25, 0.25, 0.26], ["Si", 0.0, 0.5, 0.26], ["Si", 0.25, 0.75, 0.26], ["Si", 0.5, 0.0, 0.26], ["Si", 0.75, 0.25, 0.26], ["Si", 0.5, 0.5, 0.26], ["Si", 0.75, 0.75, 0.26], ["Si", 0.125, 0.375, 0.2166], ["Si", 0.375, 0.125, 0.2166], ["Si", 0.125, 0.875, 0.2166], ["Si", 0.375, 0.625, 0.2166], ["Si", 0.625, 0.375, 0.2166], ["Si", 0.875, 0.125, 0.2166], ["Si", 0.625, 0.875, 0.2166], ["Si", 0.875, 0.625, 0.2166], ["Si", 0.0, 0.25, 0.1733], ["Si", 0.25, 0.0, 0.1733], ["Si", 0.0, 0.75, 0.1733], ["Si", 0.25, 0.5, 0.1733], ["Si", 0.5, 0.25, 0.1733], ["Si", 0.75, 0.0, 0.1733], ["Si", 0.5, 0.75, 0.1733], ["Si", 0.75, 0.5, 0.1733], ["Si", 0.125, 0.125, 0.13], ["Si", 0.375, 0.375, 0.13], ["Si", 0.125, 0.625, 0.13], ["Si", 0.375, 0.875, 0.13], ["Si", 0.625, 0.125, 0.13], ["Si", 0.875, 0.375, 0.13], ["Si", 0.625, 0.625, 0.13], ["Si", 0.875, 0.875, 0.13], ["Si", 0.9947, 0.0056, 0.0848], ["Si", 0.2468, 0.2533, 0.0842], ["Si", 0.998, 0.5019, 0.0897], ["Si", 0.246, 0.7546, 0.087], ["Si", 0.4925, 0.0092, 0.0856], ["Si", 0.7498, 0.2499, 0.0861], ["Si", 0.4949, 0.5052, 0.0851], ["Si", 0.7432, 0.7578, 0.0866], ["Si", 0.122, 0.3901, 0.0438], ["Si", 0.3598, 0.1229, 0.0378], ["Si", 0.1101, 0.8695, 0.0434], ["Si", 0.3743, 0.6405, 0.0413], ["Si", 0.6172, 0.3706, 0.0443], ["Si", 0.8813, 0.1394, 0.0385], ["Si", 0.6272, 0.8944, 0.0423], ["Si", 0.8685, 0.6223, 0.0491], ["Si", 0.9852, 0.2942, 0.996], ["Si", 0.2441, 0.966, 0.9963], ["Si", 0.9901, 0.7298, 0.0016], ["Si", 0.2141, 0.5465, 0.0023], ["Si", 0.508, 0.2355, 0.9981], ["Si", 0.7305, 0.0455, 0.9954], ["Si", 0.4801, 0.7949, 0.9998], ["Si", 0.7646, 0.4827, 0.0066], ["O", 0.5396, 0.5847, 0.7561], ["Al", 0.4647, 0.3124, 0.66], ["Al", 0.3618, 0.8591, 0.749], ["Al", 0.6855, 0.5895, 0.5069], ["O", 0.4897, 0.5165, 0.911], ["O", 0.1418, 0.818, 0.6932], ["O", 0.9207, 0.2569, 0.7984], ["Al", 0.0903, 0.2156, 0.6776], ["Al", 0.0332, 0.9293, 0.6716], ["O", 0.346, 0.9253, 0.6405], ["O", 0.517, 0.6513, 0.618], ["O", 0.2991, 0.9982, 0.555], ["O", 0.4122, 0.5613, 0.5441], ["O", 0.1207, 0.3436, 0.641], ["Al", 0.3746, 0.4109, 0.9295], ["Al", 0.633, 0.5731, 0.6524], ["Al", 0.3473, 0.7027, 0.5364], ["O", 0.1511, 0.6358, 0.843], ["O", 0.9567, 0.9682, 0.8783], ["Al", 0.4427, 0.9599, 0.5297], ["Zr", 0.7681, 0.188, 0.6779], ["O", 0.2042, 0.232, 0.4821], ["Al", 0.0636, 0.2115, 0.7814], ["O", 0.7207, 0.8564, 0.737], ["O", 0.3893, 0.3877, 0.6135], ["O", 0.274, 0.4893, 0.9609], ["Zr", 0.2045, 0.4483, 0.8309], ["O", 0.1271, 0.6298, 0.444], ["Al", 0.2604, 0.4224, 0.6452], ["Al", 0.0051, 0.6327, 0.818], ["O", 0.9779, 0.9417, 0.727], ["Al", 0.4545, 0.1108, 0.775], ["O", 0.8306, 0.9955, 0.7977], ["Al", 0.221, 0.0614, 0.8355], ["O", 0.7938, 0.1691, 0.86], ["Zr", 0.3944, 0.5704, 0.7142], ["Al", 0.5868, 0.7626, 0.5851], ["O", 0.0506, 0.2588, 0.9512], ["O", 0.3725, 0.753, 0.7058], ["O", 0.2796, 0.7603, 0.4891], ["O", 0.7038, 0.9125, 0.8749], ["O", 0.4602, 0.9799, 0.4769], ["O", 0.6963, 0.3269, 0.8046], ["O", 0.7051, 0.6829, 0.5555], ["Al", 0.6535, 0.5191, 0.919], ["O", 0.972, 0.6698, 0.7186], ["O", 0.1033, 0.6396, 0.9854], ["Al", 0.1088, 0.9854, 0.9026], ["O", 0.9711, 0.4748, 0.4726], ["O", 0.0942, 0.8873, 0.6196], ["O", 0.1287, 0.2491, 0.7302], ["Zr", 0.2451, 0.7599, 0.6438], ["O", 0.044, 0.0313, 0.4787], ["Zr", 0.5466, 0.4214, 0.7902], ["Al", 0.6866, 0.6814, 0.7471], ["O", 0.662, 0.6969, 0.6888], ["Al", 0.3824, 0.0443, 0.6022], ["O", 0.5651, 0.7824, 0.9568], ["Zr", 0.9295, 0.1982, 0.5871], ["Zr", 0.6418, 0.9088, 0.8095], ["O", 0.2001, 0.2855, 0.8007], ["O", 0.7087, 0.7384, 0.8034], ["Al", 0.6744, 0.0049, 0.5848], ["O", 0.3739, 0.021, 0.7303], ["O", 0.745, 0.4051, 0.8983], ["O", 0.5246, 0.4738, 0.6792], ["Al", 0.9247, 0.6764, 0.6624], ["O", 0.8965, 0.7734, 0.9631], ["O", 0.1614, 0.9803, 0.9536], ["O", 0.9661, 0.2674, 0.5259], ["O", 0.4869, 0.8661, 0.7833], ["O", 0.9938, 0.7907, 0.7995], ["O", 0.7859, 0.4787, 0.5309], ["Al", 0.8226, 0.9858, 0.7376], ["O", 0.1893, 0.9081, 0.8596], ["O", 0.8036, 0.1544, 0.7391], ["O", 0.2627, 0.3654, 0.8908], ["O", 0.6039, 0.5379, 0.8376], ["O", 0.3846, 0.3776, 0.4515], ["O", 0.7739, 0.2966, 0.4707], ["Al", 0.7678, 0.174, 0.7969], ["O", 0.9656, 0.8125, 0.5392], ["O", 0.2241, 0.81, 0.7762], ["O", 0.5751, 0.5358, 0.4729], ["O", 0.9511, 0.1745, 0.6525], ["Al", 0.9301, 0.5188, 0.7395], ["O", 0.0643, 0.0877, 0.5611], ["O", 0.4348, 0.272, 0.7628], ["O", 0.4541, 0.2959, 0.9553], ["Zr", 0.1157, 0.8939, 0.5584], ["O", 0.7252, 0.931, 0.5401], ["Zr", 0.8555, 0.3596, 0.8528], ["O", 0.158, 0.1315, 0.8825], ["O", 0.2885, 0.4857, 0.7583], ["Al", 0.7353, 0.6275, 0.8408], ["O", 0.2387, 0.749, 0.5764], ["Al", 0.2465, 0.7702, 0.8337], ["Al", 0.9747, 0.9463, 0.8201], ["Al", 0.0826, 0.161, 0.5082], ["Al", 0.8772, 0.3784, 0.4993], ["O", 0.7528, 0.0106, 0.6812], ["Al", 0.7222, 0.8494, 0.6737], ["Al", 0.9879, 0.447, 0.6447], ["O", 0.604, 0.2436, 0.6712], ["O", 0.8864, 0.8317, 0.6582], ["Al", 0.81, 0.8041, 0.5282], ["O", 0.363, 0.879, 0.9846], ["O", 0.0406, 0.3702, 0.8666], ["O", 0.0863, 0.0579, 0.8015], ["O", 0.2806, 0.5773, 0.6576], ["O", 0.3807, 0.1553, 0.6441], ["O", 0.5202, 0.0461, 0.572], ["O", 0.6488, 0.8748, 0.6206], ["Al", 0.779, 0.4961, 0.5876], ["O", 0.8818, 0.8793, 0.4468], ["O", 0.7774, 0.0016, 0.9461], ["Al", 0.8048, 0.0357, 0.8898], ["O", 0.781, 0.5521, 0.7554], ["O", 0.6975, 0.5626, 0.9697], ["O", 0.8694, 0.3884, 0.9868], ["O", 0.1511, 0.0648, 0.6743], ["O", 0.0395, 0.5115, 0.7825], ["O", 0.629, 0.4578, 0.6018], ["O", 0.7061, 0.6641, 0.8944], ["O", 0.6136, 0.0896, 0.7886], ["Al", 0.4768, 0.5073, 0.5897], ["Al", 0.1275, 0.2809, 0.9033], ["O", 0.8938, 0.3826, 0.6028], ["O", 0.3873, 0.7184, 0.8514], ["O", 0.6174, 0.1381, 0.984], ["O", 0.7603, 0.7159, 0.4805], ["O", 0.3933, 0.4595, 0.8308], ["O", 0.7989, 0.5865, 0.6361], ["O", 0.0413, 0.5964, 0.6362], ["Zr", 0.7308, 0.8027, 0.9348], ["Al", 0.0631, 0.7978, 0.7444], ["Al", 0.46, 0.5832, 0.86], ["O", 0.4745, 0.8073, 0.5467], ["Al", 0.2775, 0.3242, 0.7475], ["O", 0.7668, 0.131, 0.5995], ["O", 0.9321, 0.4144, 0.6956], ["O", 0.8795, 0.5635, 0.8432], ["Al", 0.3121, 0.0437, 0.679], ["O", 0.3647, 0.0739, 0.8176], ["O", 0.326, 0.3499, 0.6916], ["O", 0.6288, 0.1241, 0.4447]]}, "structure_after_r2scan": {"lattice_angstrom": [[10.88, 0.0, 0.0], [0.0, 10.88, 0.0], [0.0, 0.0, 31.389]], "sites_fractional": [["Si", 0.9848, 0.9799, 0.432], ["Si", 0.2746, 0.2756, 0.4393], ["Si", 0.0255, 0.5206, 0.4294], ["Si", 0.2288, 0.7274, 0.4407], ["Si", 0.5197, 0.02, 0.4318], ["Si", 0.7254, 0.2231, 0.4302], ["Si", 0.4909, 0.4726, 0.4365], ["Si", 0.7866, 0.7695, 0.4291], ["Si", 0.1354, 0.3745, 0.3912], ["Si", 0.3732, 0.129, 0.3927], ["Si", 0.1322, 0.872, 0.3931], ["Si", 0.3792, 0.624, 0.3969], ["Si", 0.6226, 0.3703, 0.389], ["Si", 0.8776, 0.1234, 0.3899], ["Si", 0.6269, 0.8717, 0.3917], ["Si", 0.8825, 0.6235, 0.3867], ["Si", 0.0036, 0.2519, 0.3478], ["Si", 0.2511, 0.0013, 0.3484], ["Si", 0.006, 0.7538, 0.3459], ["Si", 0.2554, 0.5039, 0.348], ["Si", 0.4965, 0.2484, 0.346], ["Si", 0.7506, 0.9985, 0.3466], ["Si", 0.499, 0.7474, 0.3489], ["Si", 0.7486, 0.4987, 0.3467], ["Si", 0.125, 0.125, 0.3033], ["Si", 0.375, 0.375, 0.3033], ["Si", 0.125, 0.625, 0.3033], ["Si", 0.375, 0.875, 0.3033], ["Si", 0.625, 0.125, 0.3033], ["Si", 0.875, 0.375, 0.3033], ["Si", 0.625, 0.625, 0.3033], ["Si", 0.875, 0.875, 0.3033], ["Si", 0.0, 0.0, 0.26], ["Si", 0.25, 0.25, 0.26], ["Si", 0.0, 0.5, 0.26], ["Si", 0.25, 0.75, 0.26], ["Si", 0.5, 0.0, 0.26], ["Si", 0.75, 0.25, 0.26], ["Si", 0.5, 0.5, 0.26], ["Si", 0.75, 0.75, 0.26], ["Si", 0.125, 0.375, 0.2166], ["Si", 0.375, 0.125, 0.2166], ["Si", 0.125, 0.875, 0.2166], ["Si", 0.375, 0.625, 0.2166], ["Si", 0.625, 0.375, 0.2166], ["Si", 0.875, 0.125, 0.2166], ["Si", 0.625, 0.875, 0.2166], ["Si", 0.875, 0.625, 0.2166], ["Si", 0.0, 0.25, 0.1733], ["Si", 0.25, 0.0, 0.1733], ["Si", 0.0, 0.75, 0.1733], ["Si", 0.25, 0.5, 0.1733], ["Si", 0.5, 0.25, 0.1733], ["Si", 0.75, 0.0, 0.1733], ["Si", 0.5, 0.75, 0.1733], ["Si", 0.75, 0.5, 0.1733], ["Si", 0.125, 0.125, 0.13], ["Si", 0.375, 0.375, 0.13], ["Si", 0.125, 0.625, 0.13], ["Si", 0.375, 0.875, 0.13], ["Si", 0.625, 0.125, 0.13], ["Si", 0.875, 0.375, 0.13], ["Si", 0.625, 0.625, 0.13], ["Si", 0.875, 0.875, 0.13], ["Si", 0.9972, 0.0026, 0.0846], ["Si", 0.25, 0.2496, 0.0844], ["Si", 0.003, 0.4967, 0.0891], ["Si", 0.2486, 0.7514, 0.087], ["Si", 0.4956, 0.0047, 0.0857], ["Si", 0.7524, 0.2473, 0.0855], ["Si", 0.4985, 0.5012, 0.0849], ["Si", 0.7464, 0.7539, 0.0867], ["Si", 0.1273, 0.3832, 0.0425], ["Si", 0.3621, 0.116, 0.0383], ["Si", 0.1122, 0.8649, 0.0434], ["Si", 0.3767, 0.635, 0.0416], ["Si", 0.6208, 0.3673, 0.043], ["Si", 0.8826, 0.1325, 0.0373], ["Si", 0.6295, 0.8871, 0.0421], ["Si", 0.8723, 0.618, 0.0494], ["Si", 0.9898, 0.2859, 0.9954], ["Si", 0.2477, 0.9585, 0.9965], ["Si", 0.9966, 0.721, 0.0018], ["Si", 0.2213, 0.5394, 0.0013], ["Si", 0.5133, 0.2235, 0.9995], ["Si", 0.7323, 0.0327, 0.9947], ["Si", 0.4822, 0.7873, 0.0003], ["Si", 0.7729, 0.4777, 0.0064], ["O", 0.5164, 0.5903, 0.7548], ["Al", 0.4558, 0.303, 0.6583], ["Al", 0.3696, 0.8421, 0.7517], ["Al", 0.693, 0.5821, 0.5057], ["O", 0.5047, 0.4879, 0.9089], ["O", 0.1038, 0.7772, 0.6906], ["O", 0.9261, 0.2332, 0.797], ["Al", 0.0918, 0.181, 0.6771], ["Al", 0.0198, 0.9123, 0.6668], ["O", 0.348, 0.9096, 0.6399], ["O", 0.5063, 0.6287, 0.6119], ["O", 0.2941, 0.9855, 0.5547], ["O", 0.3847, 0.5432, 0.5405], ["O", 0.1078, 0.3196, 0.6437], ["Al", 0.382, 0.3968, 0.9306], ["Al", 0.6099, 0.5641, 0.6508], ["Al", 0.3349, 0.6904, 0.5353], ["O", 0.1487, 0.6045, 0.8352], ["O", 0.9608, 0.9455, 0.875], ["Al", 0.434, 0.9474, 0.5274], ["Zr", 0.7652, 0.185, 0.6746], ["O", 0.206, 0.2269, 0.4826], ["Al", 0.07, 0.1893, 0.7811], ["O", 0.7096, 0.8438, 0.7341], ["O", 0.37, 0.3748, 0.6129], ["O", 0.2858, 0.4879, 0.9594], ["Zr", 0.2259, 0.4257, 0.8321], ["O", 0.1216, 0.6244, 0.4471], ["Al", 0.2438, 0.4098, 0.6457], ["Al", 0.0061, 0.6051, 0.8087], ["O", 0.9537, 0.9229, 0.7203], ["Al", 0.4596, 0.0996, 0.7745], ["O", 0.8342, 0.9786, 0.7938], ["Al", 0.2267, 0.0283, 0.8345], ["O", 0.7993, 0.1464, 0.859], ["Zr", 0.3743, 0.5601, 0.7154], ["Al", 0.5758, 0.7456, 0.5816], ["O", 0.0544, 0.2468, 0.9502], ["O", 0.3546, 0.745, 0.7047], ["O", 0.2593, 0.7648, 0.4918], ["O", 0.7115, 0.8877, 0.873], ["O", 0.4573, 0.9701, 0.4752], ["O", 0.7041, 0.3069, 0.8043], ["O", 0.6975, 0.6848, 0.551], ["Al", 0.666, 0.5006, 0.9184], ["O", 0.8985, 0.6447, 0.7116], ["O", 0.109, 0.6314, 0.9849], ["Al", 0.1113, 0.9638, 0.9021], ["O", 0.9634, 0.4644, 0.4712], ["O", 0.0933, 0.8741, 0.6177], ["O", 0.1281, 0.2263, 0.729], ["Zr", 0.2362, 0.7507, 0.6449], ["O", 0.0425, 0.0285, 0.4768], ["Zr", 0.5711, 0.4109, 0.7821], ["Al", 0.6666, 0.6704, 0.7435], ["O", 0.6455, 0.6892, 0.6849], ["Al", 0.3792, 0.0293, 0.6014], ["O", 0.5666, 0.7652, 0.9573], ["Zr", 0.9223, 0.1629, 0.5849], ["Zr", 0.6517, 0.8885, 0.8082], ["O", 0.2037, 0.269, 0.7993], ["O", 0.7245, 0.7161, 0.7982], ["Al", 0.6674, 0.9916, 0.5827], ["O", 0.3867, 0.0023, 0.7306], ["O", 0.7575, 0.3872, 0.8976], ["O", 0.5084, 0.4659, 0.6786], ["Al", 0.8912, 0.6524, 0.6535], ["O", 0.904, 0.7623, 0.9623], ["O", 0.1639, 0.9695, 0.9533], ["O", 0.9686, 0.2568, 0.5285], ["O", 0.4998, 0.8381, 0.7841], ["O", 0.9894, 0.7676, 0.7914], ["O", 0.7879, 0.4688, 0.5325], ["Al", 0.8043, 0.9781, 0.733], ["O", 0.1935, 0.8803, 0.8614], ["O", 0.7949, 0.1438, 0.7365], ["O", 0.272, 0.3457, 0.8917], ["O", 0.6131, 0.5225, 0.8323], ["O", 0.3848, 0.3736, 0.4529], ["O", 0.7736, 0.2811, 0.4739], ["Al", 0.7727, 0.1538, 0.7958], ["O", 0.9641, 0.799, 0.5381], ["O", 0.2499, 0.7962, 0.7832], ["O", 0.5752, 0.5265, 0.4755], ["O", 0.9564, 0.1292, 0.6503], ["Al", 0.8821, 0.4871, 0.7333], ["O", 0.0629, 0.0674, 0.5587], ["O", 0.4398, 0.2585, 0.7592], ["O", 0.453, 0.2803, 0.9572], ["Zr", 0.1174, 0.8752, 0.5547], ["O", 0.7393, 0.9351, 0.5386], ["Zr", 0.8648, 0.3368, 0.8522], ["O", 0.1621, 0.1084, 0.8804], ["O", 0.2767, 0.4685, 0.7595], ["Al", 0.7435, 0.6112, 0.8387], ["O", 0.2349, 0.733, 0.578], ["Al", 0.2514, 0.741, 0.835], ["Al", 0.9775, 0.9245, 0.8158], ["Al", 0.0852, 0.1527, 0.5076], ["Al", 0.8785, 0.3664, 0.5004], ["O", 0.7366, 0.0019, 0.6787], ["Al", 0.7096, 0.8409, 0.6696], ["Al", 0.9673, 0.4092, 0.6451], ["O", 0.6018, 0.2441, 0.6698], ["O", 0.8698, 0.8125, 0.6509], ["Al", 0.8084, 0.7995, 0.5256], ["O", 0.3675, 0.8734, 0.9839], ["O", 0.0499, 0.3469, 0.8647], ["O", 0.0926, 0.0339, 0.7998], ["O", 0.2607, 0.5658, 0.6578], ["O", 0.3811, 0.1396, 0.6443], ["O", 0.5142, 0.0317, 0.5697], ["O", 0.6354, 0.8598, 0.6168], ["Al", 0.7568, 0.4506, 0.5873], ["O", 0.8791, 0.8784, 0.4465], ["O", 0.7764, 0.9815, 0.9454], ["Al", 0.809, 0.012, 0.8889], ["O", 0.7267, 0.5075, 0.7492], ["O", 0.7117, 0.5583, 0.9675], ["O", 0.8774, 0.3845, 0.9858], ["O", 0.1581, 0.0338, 0.6773], ["O", 0.0083, 0.5029, 0.7668], ["O", 0.6032, 0.4211, 0.5934], ["O", 0.712, 0.6444, 0.892], ["O", 0.6173, 0.0697, 0.7885], ["Al", 0.458, 0.4839, 0.5836], ["Al", 0.1346, 0.2582, 0.9023], ["O", 0.8693, 0.3406, 0.6058], ["O", 0.3799, 0.6755, 0.8569], ["O", 0.6219, 0.1282, 0.983], ["O", 0.7646, 0.7081, 0.4781], ["O", 0.4099, 0.4295, 0.8269], ["O", 0.7665, 0.5594, 0.6307], ["O", 0.0091, 0.5585, 0.6358], ["Zr", 0.7341, 0.7786, 0.9358], ["Al", 0.9957, 0.7656, 0.7333], ["Al", 0.4716, 0.5511, 0.858], ["O", 0.4638, 0.7937, 0.5443], ["Al", 0.2776, 0.3075, 0.7466], ["O", 0.7556, 0.1146, 0.6018], ["O", 0.8871, 0.3717, 0.6921], ["O", 0.884, 0.5381, 0.8377], ["Al", 0.3207, 0.0241, 0.6801], ["O", 0.3676, 0.0574, 0.816], ["O", 0.3171, 0.3387, 0.6909], ["O", 0.6248, 0.12, 0.4451]]}, "definitions": "The barrier for holes is the channel's valence edge less the insulator's, and that for electrons is the insulator's conduction edge less the channel's. By our own rule, the glass's valence edge passes over one filled level for every 20 anions, which in oxides usually puts it 0.2 to 0.7 eV under the highest, and with nitrogen can put it further. Its conduction edge passes over up to as many empty levels that are spread over fewer than ten atoms.", "run_times": ["r²SCAN and HSE06 on the channel's crystal in our DFT code (8 atoms): 26 s on 16 vCPUs (Intel Xeon).", "melt, quench and vibrations of the glass with PET-MAD, 6 runs (117 atoms): 1,742 to 2,036 s each on 4 vCPUs (AMD EPYC).", "r²SCAN relaxation of the glass in our DFT code, 6 runs (117 atoms): 76 to 155 s each on 16 vCPUs (AMD EPYC).", "levels of the glass in our DFT code, once with HSE06 and twice with dielectric-dependent PBE0, 6 runs (117 atoms): 183 to 351 s each on 16 vCPUs (AMD EPYC, Intel Xeon).", "melt and quench of the insulator on the channel with PET-MAD, 10 runs (234 atoms): 627 to 1,438 s each on 16 vCPUs (AMD EPYC, Intel Xeon).", "r²SCAN relaxation of the stack in our DFT code, 10 runs (234 atoms): 113 to 273 s each on 16 vCPUs (AMD EPYC, Intel Xeon)."]}